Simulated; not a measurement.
{"formula": "GaTeSe2", "space_group": "P1", "property": "relaxed structure and formation energy", "method": {"name": "r²SCAN+rVV10", "program": "dft", "known_error": "On compounds with a large volume per atom in our tests, it missed measured formation enthalpies by 0.06 eV per atom and volumes by 1.7% on average. Its competing phases and elements may have used any of our builds. Put on one zero, their energies agreed within 0.13 meV per atom in nine of ten, but about one magnetic run in fifty ended in another state."}, "notes": ["A learned potential took the relaxation's first steps, and DFT finished it. No distortion of lower symmetry was looked for, except any that an order of spins or orbitals brings, so the crystal may be unstable against one.", "The values with spin–orbit coupling rest on a further run, with no atom moved. All the others leave it out.", "The hull is built from a list of measured and predicted phases of these elements, in the same method. Most of those were relaxed by a learned potential and then loosely by DFT, which in a few left the potential's cell as it was.", "A label such as Ga1 counts that element's sites, in the structure's order.", "The formation energy is relative to α-Ga, trigonal Te and trigonal Se.", "Our list of phases has no other structure of this formula, so none was compared.", "Without spin–orbit coupling, a narrow gap in r²SCAN+rVV10 of a compound of Sb, Te, Hg or Tl can be too wide as well as too narrow."], "values": {"formation_energy_eV_per_atom": -0.347, "energy_above_hull_meV_per_atom": 98, "cohesive_energy_eV_per_atom": 3.08, "band_gap_eV": 0.77, "gap_is_direct": false, "least_direct_gap_eV": 0.94, "density_g_per_cm3": 4.96, "volume_Å3_per_atom": 29.75, "magnetic_order": "none", "formation_energy_with_spin_orbit_eV_per_atom": -0.346, "band_gap_with_spin_orbit_eV": 0.72, "least_direct_gap_with_spin_orbit_eV": 0.89, "dimensions_of_bonding": 3, "is_polar": true, "nearest_neighbours_Å": {"Ga–Se": 2.39, "Ga–Te": 2.6, "Te–Se": 2.71}, "neighbours": {"Ga1": "3 Se (1 at 2.39, 1 at 2.45 and 1 at 2.49 Å) and 1 Te at 2.60 Å [GaSe₃Te, with angles of 93 to 126°]", "Ga2": "4 Se (1 at 2.41, 2 at 2.42 and 1 at 2.43 Å) [GaSe₄ tetrahedron, angles 100 to 120°]", "Te1": "4 Se at 2.71 to 3.01 Å and 1 Te at 3.10 Å", "Te2": "1 Ga at 2.60 Å, 1 Se at 2.78 Å and 1 Te at 3.10 Å", "Se1 and Se2": "1 Ga at 2.39 to 2.41 Å and 2 Te at 2.71 to 3.01 Å", "Se3": "3 Ga (1 at 2.42, 1 at 2.45 and 1 at 2.49 Å)", "Se4": "2 Ga at 2.42 and 2.43 Å (106° apart) and 1 Te at 2.78 Å"}, "shortest_distances_of_other_pairs_Å": {"Ga–Ga": 3.88}, "lowest_mixture_of_other_formulas": [{"formula": "Ga2TeSe4", "space_group": "I4/m", "share_of_atoms": 0.875, "formation_energy_eV_per_atom": -0.509, "structure_is_from": "OQMD"}, {"formula": "Te", "share_of_atoms": 0.125}], "energy_above_that_mixture_meV_per_atom": 98}, "structure": {"cell": {"a": 3.876, "b": 6.827, "c": 9.404, "alpha": 75.29, "beta": 81.49, "gamma": 87.8}, "sites": [["Ga", "1a", 0, 0, 0], ["Ga", "1a", 0.3622, 0.5275, 0.285], ["Te", "1a", 0.7579, 0.2435, 0.6516], ["Te", "1a", 0.8035, 0.3765, 0.9397], ["Se", "1a", 0.1834, 0.9348, 0.7626], ["Se", "1a", 0.2356, 0.5434, 0.5404], ["Se", "1a", 0.4413, 0.8844, 0.164], ["Se", "1a", 0.8918, 0.3422, 0.2334]], "relaxed_in": "r²SCAN+rVV10", "before_relaxation": {"source": "a calculated one from the Alexandria database", "space_group": "P1", "cell": {"a": 3.926, "b": 7.251, "c": 9.508, "alpha": 73.94, "beta": 82.03, "gamma": 89.47}, "sites": [["Ga", "1a", 0, 0, 0], ["Ga", "1a", 0.3636, 0.5302, 0.2751], ["Te", "1a", 0.7413, 0.2312, 0.65], ["Te", "1a", 0.8028, 0.3588, 0.9313], ["Se", "1a", 0.171, 0.9381, 0.7628], ["Se", "1a", 0.248, 0.5172, 0.5383], ["Se", "1a", 0.4394, 0.8813, 0.1664], ["Se", "1a", 0.8835, 0.3555, 0.2211]]}}, "notes_on_the_results": {"notes": ["Through its 3 Se, Ga1 shares corners with 4 Ga (Ga–Se–Ga 103 to 119°) and 2 Te. Through its 4 Se, Ga2 shares corners with 4 Ga (Ga–Se–Ga 106 to 119°) and 4 Te. Through its 4 Se, Te1 shares edges with 2 Te, and corners with 4 Ga. Through its 1 Se, Te2 shares corners with 2 Ga.", "No moments survive from a start with parallel spins.", "The band gap is indirect, from a point near k = (−0.01, 0.46, 0.21) to a point near k = (0.2, 0.12, 0.53). The least direct gap lies at the zone-boundary point k = (0, 0.5, 0.5). Here k is in the reciprocal axes of the conventional cell."]}, "run_times": {"relaxation_and_ground_state": ["The learned potential PET-MAD, first guess at the structure, which DFT may not use (8 atoms): 15 s on 4 vCPUs (AMD EPYC).", "r²SCAN+rVV10 single point, 2 runs (8 atoms): 21 s (60 k-points) and 29 s (36 k-points, spin-polarised) on 4 vCPUs (AMD EPYC).", "r²SCAN+rVV10 single point (8 atoms, 192 k-points): 16 s on 16 vCPUs (AMD EPYC).", "r²SCAN+rVV10 relaxation (8 atoms, 84 k-points, 11 steps): 42 s on 16 vCPUs (AMD EPYC).", "r²SCAN+rVV10 single point with band energies, 3 runs (8 atoms, 96 k-points): from 14 s (bands at 45 k-points) to 26 s (bands at 276 k-points) on 16 vCPUs (AMD EPYC), summing to 63 s.", "r²SCAN+rVV10+SOC single point with band energies (8 atoms, 60 k-points, bands at 14 k-points): 26 s on 16 vCPUs (AMD EPYC).", "Together these used 44 vCPU-minutes."]}}